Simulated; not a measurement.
{"subject": "Diffusion of one Pd adatom at an A step (with a square microfacet) of Ti(0001)", "series": ["Adatoms at an A step (with a square microfacet) of Ti(0001), in which the adatom changes", "Pd adatoms at an A step (with a square microfacet) of metals' close-packed faces, in which the substrate's metal changes"], "substrate": "The cell has Ti₁₀₈ and one adatom, in 8.70 × 20.62 Å at 90°, and is 25.1 Å high. It was cut from the hcp crystal (a = 2.901 Å in PBEsol, and r²SCAN+rVV10's c/a of 1.580), with close-packed rows along x, and its lowest 54 atoms are held. The slab is the vicinal (1 0 -1 8) face, whose straight steps have no kinks and lie only four or five rows apart. In PBEsol the slab's moments of over 0.3 μB are of both signs. The clean slab was relaxed in each semilocal method, also from one random shake, which found nothing lower by over 0.02 eV. No other reconstruction was tried, whatever the real face does.", "method": {"PBEsol": "Plane-wave PAW in the DFT code, with a cutoff of 420 eV (the middle of a smooth one), 4 × 2 k-points shifted off Γ, Gaussian smearing of 0.15 eV extrapolated to zero, and a dipole correction. Spin is collinear, with a free moment. Each site and saddle is converged to 0.03 eV/Å on DFT's own forces, and each saddle's DFT curvature along its path is negative or nearly zero, unless a doubt says otherwise. Forces had an SCF tolerance of 1e-6 eV an atom, which is looser than the default. Each energy had the default, and the program's search for lower electronic states. In a magnetic slab that search keeps the order of the slab's moments.", "r²SCAN+rVV10": "Converged in the same way at its own lattice constant (+0.9%), with a cutoff of 450 eV. Its points began at PBEsol's, and it had no search of its own for other sites or paths.", "RPBE": "Converged in the same way at its own lattice constant (+2.3%), with a cutoff of 420 eV. Its points began at PBEsol's, and it had no search of its own for other sites or paths.", "search": "The learned potential PET-MAD-S v1.6.0 and then PET-OMAD-S v1.0.0, corrected to this case's 35 PBEsol points, proposed the structures. From 20 unlike places it found 5 sites and traced 4 paths between sites, and 3 exchanges with one surface atom, of which DFT followed the lowest if it came within about 0.6 eV of the hops. Every energy here is DFT's, but which sites a saddle joins, and the stability of each point in other directions, rest on that corrected potential.", "left_out": "The energies have no zero-point or thermal part, and no spin–orbit coupling. The cell is neutral, and the surface has no defects but those named."}, "known_errors": ["Against 5 measured barriers along steps, r²SCAN+rVV10's median error is 35% (0.27 eV), and against 10 measured Ehrlich–Schwoebel barriers it is 0.15 eV (120% of their mean size), with 0.68 eV the worst. PBEsol's are 39% and 136%, and RPBE's 30% and 98%. Always guessing the median measured value would err by 18% and 0.05 eV (44%), so both miss our marks. It was noticed afterwards that one measured descent probably counts from a trap at the step's brink. Counted so, r²SCAN+rVV10's median error falls to 0.10 eV (85%), which still misses. Real steps have kinks, at which descent can be easier. On flat faces, mostly of metals, r²SCAN+rVV10's barriers have a median error of 26% against 87 measurements, which misses our mark of 20%.", "Against 26 measured adsorption energies of metal atoms, nearly all on metals, r²SCAN+rVV10's median error is 26% (0.53 eV; always guessing the measured median gives 15%), and it binds too strongly in 21. That misses our mark of 10%.", "A harder search from other starts, begun on another potential, was made for 7 random cases of this sort (1 slower one had not ended, and may do worse). It changed none of 27 barriers by over 0.03 eV, and 1 more had a value in only one of the searches. Rearranged structures are only met by chance, and it met one over 0.1 eV below the usual search's lowest in none of those cases.", "In 4 random cases at steps, one more layer with a finer k-mesh and more vacuum changed barriers by a mean of 0.02 eV (4% of their mean size) and at most 0.05 eV, and adsorption energies by a mean of 0.01 eV (1% or less of their mean size) and at most 0.01 eV. It changed one case's Ehrlich–Schwoebel barriers by more, from +0.09 to -0.06 eV by a hop, and from -0.07 to -0.16 by exchange. Wider terraces weren't tried. "], "meanings": "An adsorption energy is from the clean slab and the free atom, and is negative where the atom binds. The terrace's hop runs along the step, between the first and second rows behind the edge's own. A barrier for descending counts from the lowest site at the brink, or from the terrace's if the brink has none. An Ehrlich–Schwoebel barrier is the descent's saddle less that of the terrace's hop. In an exchange the adatom takes the place of an atom of the edge, and pushes it out to the step's foot. Exchange on the terrace and along the foot isn't covered, though on some (100) faces it is the terrace's easier move.", "doubts": ["Some of these results are doubtful; see the notes after them."], "energies_eV": {"barrier for hopping on the terrace": {"PBEsol": 0.234, "r²SCAN+rVV10": 0.155, "RPBE": 0.188}, "barrier for hopping along the step's foot": {"PBEsol": 0.246, "r²SCAN+rVV10": 0.3, "RPBE": 0.256}, "barrier for descending by a hop": {"PBEsol": 1.24, "r²SCAN+rVV10": 1.12, "RPBE": 1.021}, "Ehrlich–Schwoebel barrier, by a hop": {"PBEsol": 1.092, "r²SCAN+rVV10": 0.955, "RPBE": 0.817}, "barrier for descending by exchange": {"PBEsol": 0.489, "r²SCAN+rVV10": 0.346, "RPBE": 0.632}, "Ehrlich–Schwoebel barrier, by exchange": {"PBEsol": 0.342, "r²SCAN+rVV10": 0.18, "RPBE": 0.429}, "energy at the step's foot, from the terrace": {"PBEsol": -0.382, "r²SCAN+rVV10": -0.653, "RPBE": -0.372}, "adsorption energy at the step's foot": {"PBEsol": -5.805, "r²SCAN+rVV10": -5.709, "RPBE": -4.631}}, "agreement_between_methods": ["The barrier for hopping along the step's foot spans 0.054 eV among these 3 methods, or 20% of their mean size.", "The adsorption energy at the step's foot spans 1.174 eV among these 3 methods, or 22% of their mean size.", "Of descent by a hop and descent by exchange, descent by exchange is lower in PBEsol, r²SCAN+rVV10 and RPBE.", "They agree on the sign of each energy that more than one of them gives."], "rates_per_second": {"about": "At 25, 100, 250 and 400 °C, for crossing one copy of that saddle from the site that its barrier counts from, by transition-state theory with no tunnelling or recrossing. Every method takes PBEsol's prefactors, which treat the adatom alone, on a held slab, as a quantum harmonic oscillator. The prefactors haven't been checked against measurements, and an error of 0.1 eV in a barrier changes a rate 49-fold at 25 °C and 5.6-fold at 400 °C.", "hopping on the terrace": {"prefactor": "2.2e12, 2.2e12, 2.2e12, 2.2e12 (from vibrations of 2.2, 2.3 and 5.0 THz at the site, and 2.4 and 4.9 THz across the saddle)", "note": "The barrier is under 3 kT from 400 °C in r²SCAN+rVV10. The motion is then no longer by separate hops, and the rate is only a scale.", "PBEsol": "2.5e8, 1.5e9, 1.2e10, 3.9e10", "r²SCAN+rVV10": "5.3e9, 1.8e10, 7.1e10, 1.5e11", "RPBE": "1.5e9, 6.4e9, 3.4e10, 8.7e10", "fastest_over_slowest": "22, 12, 5.8, 3.9"}, "hopping along the step's foot": {"prefactor": "2.2e12, 2.2e12, 2.2e12, 2.2e12 (from vibrations of 2.6, 2.7 and 3.9 THz at the site, and 2.7 and 4.5 THz across the saddle)", "PBEsol": "1.6e8, 1.1e9, 9.5e9, 3.2e10", "r²SCAN+rVV10": "1.9e7, 2.0e8, 2.9e9, 1.3e10", "RPBE": "1.1e8, 7.8e8, 7.6e9, 2.7e10", "fastest_over_slowest": "8.2, 5.4, 3.3, 2.5"}, "descending by a hop": {"prefactor": "2.0e12, 2.0e12, 2.0e12, 2.0e12 (from vibrations of 1.8, 2.7 and 5.0 THz at the site, and 2.5 and 4.8 THz across the saddle)", "PBEsol": "2.2e-9, 3.6e-5, 2.2e0, 1.0e3", "r²SCAN+rVV10": "2.3e-7, 1.5e-3, 3.2e1, 8.2e3", "RPBE": "1.1e-5, 3.2e-2, 2.9e2, 4.5e4", "fastest_over_slowest": "5.0e3, 9.1e2, 1.3e2, 44"}, "descending by exchange": {"prefactor": "2.2e12, 2.2e12, 2.2e12, 2.2e12 (assumed to be that for hopping on the terrace, so these rates may be tenfold off or more)", "PBEsol": "1.2e4, 5.5e5, 4.3e7, 4.8e8", "r²SCAN+rVV10": "3.2e6, 4.7e7, 1.0e9, 5.7e9", "RPBE": "4.6e1, 6.5e3, 1.8e6, 4.1e7", "fastest_over_slowest": "6.8e4, 7.3e3, 5.7e2, 1.4e2"}}, "sites_and_saddles_in_PBEsol": {"terrace site": {"nearest_neighbours_A": "1 Ti at 2.48, 2 Ti at 2.49", "distance_beyond_the_edge's_row_A": -4.04, "height_over_the_edge's_row_A": 1.87, "most_displaced_atom_of_the_slab": "Ti, by 0.10 Å", "adatom's_Hirshfeld_moment_muB_along_the_top_layer's": 0.0, "change_in_the_work_function_eV": -0.02, "atoms_around_the_adatom_A": "Pd 0.00 0.00 0.00; Ti 1.46 -0.52 -1.94; Ti -0.01 2.04 -1.41; Ti -1.47 -0.52 -1.94; Ti 2.83 2.01 -1.31; Ti -2.85 2.01 -1.31; Ti 0.00 -3.00 -2.34"}, "saddle on the terrace": {"energy_over_the_terrace_site_eV": 0.234, "nearest_neighbours_A": "1 Ti at 2.42, 2 Ti at 2.56", "distance_beyond_the_edge's_row_A": -3.55, "height_over_the_edge's_row_A": 1.91, "most_displaced_atom_of_the_slab": "Ti, by 0.13 Å", "adatom's_Hirshfeld_moment_muB_along_the_top_layer's": 0.0, "change_in_the_work_function_eV": -0.02, "adatom's_rough_share_of_the_motion_along_the_path": 0.69, "atoms_around_the_adatom_A": "Pd 0.00 0.00 0.00; Ti 0.00 -1.02 -2.20; Ti 1.41 1.55 -1.47; Ti -1.41 1.55 -1.47; Ti 2.88 -1.02 -1.98; Ti -2.88 -1.02 -1.98; Ti 0.00 1.18 -3.83; Ti 0.00 3.88 -1.07"}, "site at the brink": {"energy_over_the_terrace_site_eV": 0.087, "nearest_neighbours_A": "1 Ti at 2.43, 1 Ti at 2.46, 1 Ti at 2.58", "distance_beyond_the_edge's_row_A": -1.27, "height_over_the_edge's_row_A": 1.79, "most_displaced_atom_of_the_slab": "Ti, by 0.27 Å", "adatom's_Hirshfeld_moment_muB_along_the_top_layer's": 0.01, "change_in_the_work_function_eV": 0.01, "atoms_around_the_adatom_A": "Pd 0.00 0.00 0.00; Ti -0.30 1.91 -1.48; Ti 1.21 -0.71 -2.02; Ti -1.66 -0.65 -1.87; Ti 2.54 1.54 -1.36; Ti -3.21 1.60 -1.43; Ti -0.27 -3.23 -2.41; Ti 1.12 1.42 -3.72"}, "saddle of the descent by a hop": {"energy_over_the_terrace_site_eV": 1.326, "nearest_neighbours_A": "1 Ti at 2.39, 1 Ti at 2.40", "distance_beyond_the_edge's_row_A": 1.11, "height_over_the_edge's_row_A": 1.46, "most_displaced_atom_of_the_slab": "Ti, by 0.13 Å", "adatom's_Hirshfeld_moment_muB_along_the_top_layer's": 0.01, "change_in_the_work_function_eV": 0.09, "adatom's_rough_share_of_the_motion_along_the_path": 0.87, "atoms_around_the_adatom_A": "Pd 0.00 0.00 0.00; Ti -1.45 -0.74 -1.75; Ti 1.48 -0.73 -1.74; Ti 0.02 -3.02 -1.99; Ti -1.43 1.46 -3.37; Ti 1.46 1.46 -3.38; Ti 0.02 -1.03 -3.98"}, "saddle of the descent by exchange": {"energy_over_the_terrace_site_eV": 0.576, "nearest_neighbours_A": "1 Ti at 2.48, 1 Ti at 2.56, 1 Ti at 2.61, 1 Ti at 2.73", "distance_beyond_the_edge's_row_A": -0.57, "height_over_the_edge's_row_A": 1.07, "most_displaced_atom_of_the_slab": "Ti, by 1.41 Å, with its neighbours 1 Ti at 2.28, 1 Pd at 2.48 Å", "adatom's_Hirshfeld_moment_muB_along_the_top_layer's": 0.01, "change_in_the_work_function_eV": 0.05, "adatom's_rough_share_of_the_motion_along_the_path": 0.39, "atoms_around_the_adatom_A": "Pd 0.00 0.00 0.00; Ti 0.69 2.16 -1.00; Ti -1.23 -1.72 -1.46; Ti 1.63 -1.44 -1.44; Ti -2.52 0.73 -0.76; Ti -0.92 0.54 -2.91; Ti 3.26 0.76 -0.83; Ti 1.89 0.62 -3.13"}, "site at the step's foot": {"energy_over_the_terrace_site_eV": -0.382, "nearest_neighbours_A": "2 Ti at 2.54, 2 Ti at 2.65, 1 Ti at 2.81", "distance_beyond_the_edge's_row_A": 2.2, "height_over_the_edge's_row_A": -0.2, "most_displaced_atom_of_the_slab": "Ti, by 0.07 Å", "adatom's_Hirshfeld_moment_muB_along_the_top_layer's": 0.0, "change_in_the_work_function_eV": 0.07, "atoms_around_the_adatom_A": "Pd 0.00 0.00 0.00; Ti -1.50 0.01 -2.05; Ti 1.49 0.01 -2.05; Ti -1.48 -2.18 -0.25; Ti 1.48 -2.18 -0.25; Ti 0.00 2.44 -1.40; Ti 0.00 -2.43 -2.52; Ti 2.91 2.45 -1.41; Ti -2.91 2.45 -1.41; Ti 0.00 1.32 -3.96"}, "saddle along the step's foot": {"energy_over_the_terrace_site_eV": -0.136, "nearest_neighbours_A": "1 Ti at 2.42, 1 Ti at 2.52, 1 Ti at 2.75, 1 Ti at 2.84", "distance_beyond_the_edge's_row_A": 3.0, "height_over_the_edge's_row_A": -0.37, "most_displaced_atom_of_the_slab": "Ti, by 0.22 Å", "adatom's_Hirshfeld_moment_muB_along_the_top_layer's": 0.0, "change_in_the_work_function_eV": 0.04, "adatom's_rough_share_of_the_motion_along_the_path": 0.83, "atoms_around_the_adatom_A": "Pd 0.00 0.00 0.00; Ti -0.43 -0.85 -2.23; Ti 1.12 1.70 -1.49; Ti -1.77 1.61 -1.36; Ti -0.35 -2.80 -0.35; Ti 2.39 -0.84 -1.87; Ti -3.30 -0.85 -1.99; Ti 2.51 -3.04 -0.26; Ti 1.11 0.52 -3.98"}}, "clean_surface": {"work_function_eV": {"PBEsol": 4.03, "r²SCAN+rVV10": 3.87, "RPBE": 3.72}, "largest_Hirshfeld_moment_of_an_atom_muB": {"PBEsol": 0.54, "r²SCAN+rVV10": 1.8, "RPBE": 1.23}}, "free_atom": {"moment_muB": {"PBEsol": 0.0, "r²SCAN+rVV10": 0.0, "RPBE": 0.0}}, "notes_on_the_results": {"doubts": ["For the saddle of the descent by exchange, the program warned in PBEsol that it couldn't confirm the electronic state as the lowest."]}, "run_times": ["r²SCAN+rVV10 relaxation of a bulk metal in the DFT code (2 atoms): 12 s on 8 vCPUs (AMD EPYC).", "r²SCAN+rVV10 relaxation of a clean slab (108 atoms): 258 s on one H100.", "PBEsol relaxation of a bulk metal in the DFT code (2 atoms): 9 s on 8 vCPUs (AMD EPYC).", "PBEsol relaxation of a clean slab (108 atoms): 36 s on one H100.", "PBEsol relaxation of a clean slab (108 atoms): 3,318 s on 16 vCPUs (Intel Xeon 6975P-C).", "search for sites and paths on the learned potential PET-MAD-S v1.6.0 (109 atoms): 422 s on 8 vCPUs (Intel Xeon).", "PBEsol single points that steer the search in the DFT code, 9 runs (109 atoms): 24 to 66 s each on one H100.", "search for sites and paths on the learned potential PET-OMAD-S v1.0.0, corrected to the DFT points so far, 4 runs (109 atoms): 255 to 833 s each on 8 vCPUs (AMD EPYC, Intel Xeon).", "PBEsol points that settle a minimum, and its search for lower states, in the DFT code, 4 runs (109 atoms): 64 to 90 s each on one H100.", "PBEsol points that settle a saddle, and its search for lower states, in the DFT code, 4 runs (109 atoms): 87 to 128 s each on one H100.", "PBEsol single point of a clean slab, with the search for lower states, in the DFT code (108 atoms): 70 s on one H100.", "PBEsol states of a free atom in the DFT code (1 atoms): 14 s on 8 vCPUs (AMD EPYC).", "PBEsol single points for the adatom's vibrations in the DFT code, 6 runs (109 atoms): 56 to 78 s each on one H100.", "r²SCAN+rVV10 single point of a clean slab, with the search for lower states, in the DFT code (108 atoms): 91 s on one H100.", "r²SCAN+rVV10 states of a free atom in the DFT code (1 atoms): 108 s on 8 vCPUs (AMD EPYC).", "r²SCAN+rVV10 points that settle a minimum, and its search for lower states, in the DFT code, 3 runs (109 atoms): 86 to 108 s each on one H100.", "r²SCAN+rVV10 points that settle a saddle, and its search for lower states, in the DFT code, 4 runs (109 atoms): 94 to 230 s each on one H100.", "RPBE relaxation of a bulk metal in the DFT code (2 atoms): 9 s on 8 vCPUs (AMD EPYC).", "RPBE relaxation of a clean slab, 2 runs (108 atoms): 24 to 63 s each on one H100.", "RPBE single point of a clean slab, with the search for lower states, in the DFT code (108 atoms): 40 s on one H100.", "RPBE states of a free atom in the DFT code (1 atoms): 18 s on 8 vCPUs (AMD EPYC).", "RPBE points that settle a minimum, and its search for lower states, in the DFT code, 3 runs (109 atoms): 71 to 84 s each on one H100.", "RPBE points that settle a saddle, and its search for lower states, in the DFT code, 4 runs (109 atoms): 63 to 100 s each on one H100."]}